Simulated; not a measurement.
{"formula": "Y2O3", "space_group": "Ia-3", "property": "a dopant's or impurity's charge states, levels and formation energy", "of": {"defect": "Cu on Y's site", "site": ["Y", "8a", 0, 0, 0]}, "series": ["Guests on Y's site in Y2O3 (Ia-3)", "Cu on Y's site in different crystals"], "results": {"r²SCAN": {"method": {"name": "r²SCAN supercell at one k-point, searched from several starting structures in PBEsol, with more supplied afterwards, corrected for its size, and set against HSE06's band edges, with the energies of the states that are stable or nearly so from a larger supercell of 160 atoms", "program": "VASP 6.6.1 for the supercells and the alignment of the band edges, and our DFT code for the host's permittivities, gap in HSE06 and competing phases, with our own scripts for the search, the relaxations and the size correction", "known_error": "As it's run here, against 45 measured levels of 3d metals on a site (19 in Si or Ge), this method was 0.21 eV off on average, or 17% of the gap (101% at worst), and mostly too high, where guessing mid-gap is 24% off. Any that it didn't find in the gap (8) count as at its edge. That missed our pass mark, since it often mistook the change from one guest to another. As it's run here, 30 levels of 3d metals were 0.19 eV from measured ones on average, or 22% of their mean depth, and mostly too high. Any that it didn't find in the gap (1) count as at its edge. The tests of the method as it's run here weren't blind: the calculation, and our rules for which values count, were refined after results on those cases had been seen, though nothing was fitted to them. With earlier builds and no larger supercell, a blind test passed our mark on 28 levels of Ti to Cu, nearly all in tetrahedral semiconductors, whose depths were 0.18 eV from measured ones on average (21% of the mean depth), though both in gaps of over 3.5 eV were 0.8 eV too high. Formation energies were checked only for 8 interstitial 3d metals in Si, and were 0.43 eV (16%) from measured ones on average, and mostly too low.", "formation_energies": "They are VASP's, all lowered by 0.04 eV, which is our DFT code's difference from it on single points at a charge of −1, each with its own elements. That is because VASP's PAW files here are lighter."}, "values": {"host_band_gap_in_HSE06_eV": 5.65, "stable_charges": [2, 1, 0, -1, -2], "transition_levels": [{"charges": "+2/+1", "above_valence_band_eV": 0.55, "below_conduction_band_eV": 5.11}, {"charges": "+1/0", "above_valence_band_eV": 0.92, "below_conduction_band_eV": 4.74}, {"charges": "0/-1", "above_valence_band_eV": 2.17, "below_conduction_band_eV": 3.48}, {"charges": "-1/-2", "above_valence_band_eV": 3.33, "below_conduction_band_eV": 2.32}], "formation_energy_with_fermi_level_at_valence_band_top_eV": {"+2": 0.7, "+1": 1.25, "0": 2.16, "-1": 4.33, "-2": 7.67, "-3": 13.77, "-4": 19.77}, "formation_energy_with_fermi_level_in_mid_gap_eV": 1.51, "growth_for_these_energies": {"favours_the_defect": "most", "chemical_potentials_from_elements_at_0_K_eV": {"Cu": -0.48, "Y": -8.04}, "in_equilibrium_with": ["O₂ gas at 1000 K and 1 bar", "solid YCu₂O₄ from the Materials Project"]}, "unpaired_electrons": {"+2": 0, "+1": 1, "0": 2, "-1": 1, "-2": 0}, "capture_of_a_carrier": {"charge_before": -2, "captures": "hole", "zero_phonon_line_eV": 3.33, "relaxation_energy_eV": 1.57, "mean_phonon_energy_meV": null, "huang_rhys_factor": null, "classical_barrier_to_nonradiative_capture_eV": 0.49, "emission_peak_if_radiative_eV": 1.76, "emission_width_at_300_K_eV": null}}, "bader_charges": {"method": "Bader's partition of r²SCAN's density in our DFT code, on VASP's structures and spins, in units of e. They are usually much smaller than formal charges.", "by_the_cell's_charge": {"+2": {"guest": 1.5, "atom_that_it_replaces": 2.22, "nearest_neighbours": [{"element": "O", "count": 6, "mean_charge": -1.18, "in_the_perfect_crystal": -1.47}]}, "+1": {"guest": 1.43, "atom_that_it_replaces": 2.22, "nearest_neighbours": [{"element": "O", "count": 6, "mean_charge": -1.26, "in_the_perfect_crystal": -1.47}]}, "0": {"guest": 1.39, "atom_that_it_replaces": 2.22, "nearest_neighbours": [{"element": "O", "count": 6, "mean_charge": -1.35, "in_the_perfect_crystal": -1.47}]}, "−1": {"guest": 1.19, "atom_that_it_replaces": 2.22, "nearest_neighbours": [{"element": "O", "count": 6, "mean_charge": -1.41, "in_the_perfect_crystal": -1.47}]}, "−2": {"guest": 0.59, "atom_that_it_replaces": 2.22, "nearest_neighbours": [{"element": "O", "count": 2, "mean_charge": -1.39, "in_the_perfect_crystal": -1.47}]}}}, "second_code": {"method": "Our DFT code repeated the stable states in r²SCAN as single points on VASP's structures and spins, with its own PAW files and its own energies of the elements. It then searched each for a lower electronic state, with the spin free and the atoms held. The structures, the band edges, any change in a larger supercell and any hydrogen-like estimate are taken from the first calculation, so those aren't checked.", "levels_above_valence_band": {"(+2/+1)": {"VASP_eV": 0.55, "dft_eV": 0.58, "difference_as_percent_of_the_gap": 0.6}, "(+1/0)": {"VASP_eV": 0.92, "dft_eV": 0.94, "difference_as_percent_of_the_gap": 0.4}, "(0/−1)": {"VASP_eV": 2.17, "dft_eV": 2.21, "difference_as_percent_of_the_gap": 0.7}, "(−1/−2)": {"VASP_eV": 3.33, "dft_eV": 3.35, "difference_as_percent_of_the_gap": 0.3}}, "formation_energy_from_the_elements_in_mid_gap": {"VASP_eV": 9.11, "dft_eV": 9.07, "difference_as_percent": -0.5}, "search_by_charge": {"+2": "It found no state more than 0.05 eV lower.", "+1": "It found no state more than 0.05 eV lower.", "0": "It found no state more than 0.05 eV lower.", "−1": "It found no state more than 0.05 eV lower.", "−2": "It found no state more than 0.05 eV lower."}}, "g0w0": {"method": "Our DFT code ran G₀W₀ from r²SCAN, without spin–orbit coupling, on the host's own cell, with a k-mesh of 2×2×2, and on the defect's closed shells, with the supercell's 80 sites and one k-point. A closed shell's quasiparticle gives the level with the atoms held, and our own code corrects that for the cell's size, taking its charge as a point. VASP's energy of the relaxation that follows is added where an electron leaves, and subtracted where one arrives. A level that takes several electrons at once is the mean of its steps. These levels weren't converged in the cell's size or checked against measurements, and a d or f level can depend strongly on the functional from which G₀W₀ starts.", "host's_gap_eV": 6.19, "levels": {"(+2/+1)": {"r²SCAN's_level_as_percent_of_HSE06's_gap": 10, "doubt": "Our DFT code warned of this quasiparticle, or it mixes several of r²SCAN's orbitals.", "G₀W₀'s_level_above_its_valence_band_eV": 0.59, "as_percent_of_its_gap": 10, "steps": [{"from_charge": 2, "to_charge": 1, "G₀W₀'s_level_with_the_atoms_held_eV": 1.24, "r²SCAN's_relaxation_energy_eV": 0.64, "change_in_a_larger_supercell_eV": -0.01}]}, "(−1/−2)": {"r²SCAN's_level_as_percent_of_HSE06's_gap": 59, "G₀W₀'s_level_above_its_valence_band_eV": 3.74, "as_percent_of_its_gap": 60, "steps": [{"from_charge": -2, "to_charge": -1, "G₀W₀'s_level_with_the_atoms_held_eV": 2.2, "r²SCAN's_relaxation_energy_eV": 1.57, "change_in_a_larger_supercell_eV": -0.03}]}}}}, "HSE06": {"method": {"name": "HSE06 supercell at one k-point, with the atoms relaxed from where r²SCAN left them after a search in PBEsol, and also from where the other hybrid did, and from the structures that were supplied afterwards, and corrected for its size, with r²SCAN's changes of energy in a larger supercell of 160 atoms", "program": "Our DFT code, after the semilocal runs in VASP 6.6.1, with our own scripts for the search, the relaxations and the size correction", "known_error": "As it's run here, against 45 measured levels of 3d metals on a site (19 in Si or Ge), this method was 0.18 eV off on average, or 16% of the gap (101% at worst), where guessing mid-gap is 24% off. Any that it didn't find in the gap (7) count as at its edge. That missed our pass mark, since it often mistook the change from one guest to another. As it's run here, 30 levels of 3d metals were 0.18 eV from measured ones on average, or 21% of their mean depth. Any that it didn't find in the gap (5) count as at its edge. The tests of the method as it's run here weren't blind: the calculation, and our rules for which values count, were refined after results on those cases had been seen, though nothing was fitted to them."}, "values": {"host_band_gap_eV": 5.65, "stable_charges": [2, 0, -1, -2], "transition_levels": [{"charges": "+2/0", "above_valence_band_eV": 0.72, "below_conduction_band_eV": 4.93}, {"charges": "0/-1", "above_valence_band_eV": 1.56, "below_conduction_band_eV": 4.1}, {"charges": "-1/-2", "above_valence_band_eV": 3.35, "below_conduction_band_eV": 2.31}], "capture_of_a_carrier": {"charge_before": -2, "captures": "hole", "zero_phonon_line_eV": 3.35, "relaxation_energy_eV": 1.74, "mean_phonon_energy_meV": 39, "huang_rhys_factor": null, "classical_barrier_to_nonradiative_capture_eV": 0.37, "emission_peak_if_radiative_eV": 1.61, "emission_width_at_300_K_eV": 0.77}, "further_charges_may_be_stable": true}}, "DD-RSH-CAM": {"method": {"name": "DD-RSH-CAM supercell at one k-point, with the atoms relaxed from where r²SCAN left them after a search in PBEsol, and also from where the other hybrid did, and from the structures that were supplied afterwards, and corrected for its size, with r²SCAN's changes of energy in a larger supercell of 160 atoms", "program": "Our DFT code, after the semilocal runs in VASP 6.6.1, with our own scripts for the search, the relaxations and the size correction", "known_error": "As it's run here, against 42 measured levels of 3d metals on a site (19 in Si or Ge), this method was 0.23 eV off on average, or 19% of the gap (89% at worst), where guessing mid-gap is 24% off. Any that it didn't find in the gap (7) count as at its edge. That missed our pass mark, since it often mistook the change from one guest to another. It gave no value for 3 more. As it's run here, 27 levels of 3d metals were 0.44 eV from measured ones on average, or 51% of their mean depth. We count that as a miss. Any that it didn't find in the gap (7) count as at its edge. It gave no value for 3 more, which may be the harder ones. The tests of the method as it's run here weren't blind: the calculation, and our rules for which values count, were refined after results on those cases had been seen, though nothing was fitted to them."}, "values": {"host_band_gap_eV": 7.08, "stable_charges": [2, 1, -1, -2], "transition_levels": [{"charges": "+2/+1", "above_valence_band_eV": 1.3, "below_conduction_band_eV": 5.78}, {"charges": "+1/-1", "above_valence_band_eV": 2.15, "below_conduction_band_eV": 4.93}, {"charges": "-1/-2", "above_valence_band_eV": 5.5, "below_conduction_band_eV": 1.58}]}}}, "agreement": "The functionals r²SCAN, HSE06 and DD-RSH-CAM agree that this defect can turn positive (a donor level) or negative (an acceptor level), but not on its charges: in r²SCAN it is stable at a charge of +2, +1, 0, −1 and −2; in HSE06 at +2, 0, −1 and −2; in DD-RSH-CAM at +2, +1, −1 and −2. A level counts here however deep it is, and needn't dope the crystal. Further charges may be stable in HSE06. Of the levels that can be compared, (−1/−2) differs most: r²SCAN, HSE06 and DD-RSH-CAM put it 59%, 59% and 78% of the way up their gaps, and differ by 19% of the gap. These results aren't independent: they share the structures that were supplied, the hybrids otherwise start from r²SCAN's structures and spins, or from each other's, and try no other charge, and r²SCAN takes HSE06's band edges. At a charge of +2 the two hybrids ended in different structures. Each tried the other's only where its notes say so, and no value of r²SCAN's comes from either. At a charge of +2 their spins differ, with a net moment of 0 μB in r²SCAN, 2 μB in HSE06 and 0 μB in DD-RSH-CAM.", "formation_energy_from_the_elements_in_mid_gap": {"about": "The guest comes from its element at 0 K, and any atom that it replaces returns to its own, so no compound limits their chemical potentials. The Fermi level is in the middle of HSE06's gap, and each method has its own lowest charge there. The elements have r²SCAN's structures and magnetic orders in each method, but for weak moments and moves worth under 0.05 eV, and any change that r²SCAN found in a larger supercell is added in each, unless the notes on HSE06 say otherwise. Unless it's noted otherwise, the r²SCAN and rev-vdW-DF2 values are VASP's, shifted by our DFT code's difference from it on single points in r²SCAN. The HSE06 value comes from the same code and supercells as its levels, with no dispersion forces. The rev-vdW-DF2 value comes from single points in VASP on r²SCAN's structures and spins, at each charge within 0.5 eV of the lowest in r²SCAN. HSE06's and rev-vdW-DF2's formation energies haven't been checked against measurements. HSE06's value rests on elemental Y, and a hybrid is poorly suited to a metal with partly filled d bands.", "r²SCAN": {"program": "VASP, shifted towards our DFT code", "charge": -1, "energy_eV": 9.07}, "HSE06": {"program": "our DFT code", "charge": -1, "energy_eV": 8.76, "by_charge_with_fermi_level_at_valence_band_top_eV": {"+2": 8.59, "0": 10.03, "−1": 11.59, "−2": 14.93}}, "rev-vdW-DF2": {"program": "VASP, shifted towards our DFT code", "charge": -1, "energy_eV": 8.88}, "agreement": {"on_the_sign": "they agree", "spread_eV": 0.31, "spread_as_percent_of_the_mean_size": 3}}, "explaining_quantities": {"about": "These are for the first supercell, and the charges that came out stable, except those whose energy is only an estimate. Each functional relaxes from the last one's structure, and stops once it's predicted to gain under 8 meV more (16 in r²SCAN, after its first step), so distances may be a few hundredths of an Å off its own minimum, or still the last one's. One k-point can split bonds that should be equal, by as much as 6% for a soft centre in a narrow gap, and so a splitting of that size doesn't show a real distortion. A guest's move off its site may be false too. Orbitals are Kohn–Sham ones at the supercell's one k-point, which misses the band edges, and count from that functional's own valence-band top with no correction for the cell's charge, so they aren't transition levels. The nearest atoms needn't all be bonded.", "host_band_edges_on_r²SCAN's_structure_with_the_mean_potentials_aligned": {"r²SCAN": {"valence_band_top_eV": 0.0, "conduction_band_bottom_eV": 4.67}, "HSE06": {"valence_band_top_eV": -0.74, "conduction_band_bottom_eV": 4.92}}, "host_static_permittivity_in_r²SCAN_principal_values": [12.8, 12.8, 12.8], "r²SCAN": {"moments_and_shares": "within VASP's atomic spheres", "nearest_atoms_of_the_replaced_atom_Å": {"O": [2.28, 2.28, 2.28, 2.28, 2.28, 2.28]}, "by_charge": {"+2": {"nearest_atoms_Å": {"O": [2.01, 2.01, 2.01, 2.01, 2.01, 2.01]}, "guest_off_its_site_Å": 0.0, "largest_move_of_a_host_atom_Å": 0.29, "the_cell's_moment_μB": 0, "highest_filled_orbital": {"eV": -0.09, "percent_on_the_guest": 0}, "lowest_empty_orbital": {"eV": 0.35, "percent_on_the_guest": 32}}, "+1": {"nearest_atoms_Å": {"O": [1.99, 1.99, 1.99, 2.0, 2.24, 2.25]}, "guest_off_its_site_Å": 0.0, "largest_move_of_a_host_atom_Å": 0.31, "the_cell's_moment_μB": 1, "moment_on_the_guest_μB": 0.4, "highest_filled_orbital": {"eV": 0.0, "percent_on_the_guest": 0}, "lowest_empty_orbital": {"eV": 0.56, "percent_on_the_guest": 34}}, "0": {"nearest_atoms_Å": {"O": [2.14, 2.14, 2.14, 2.14, 2.14, 2.16]}, "guest_off_its_site_Å": 0.01, "largest_move_of_a_host_atom_Å": 0.16, "the_cell's_moment_μB": 2, "moment_on_the_guest_μB": 0.89, "highest_filled_orbital": {"eV": 0.08, "percent_on_the_guest": 16}, "lowest_empty_orbital": {"eV": 1.44, "percent_on_the_guest": 52}}, "-1": {"nearest_atoms_Å": {"O": [2.1, 2.13, 2.17, 2.18, 2.44, 2.45]}, "guest_off_its_site_Å": 0.01, "largest_move_of_a_host_atom_Å": 0.18, "the_cell's_moment_μB": 1, "moment_on_the_guest_μB": 0.66, "highest_filled_orbital": {"eV": 1.33, "percent_on_the_guest": 66}, "lowest_empty_orbital": {"eV": 2.38, "percent_on_the_guest": 71}}, "-2": {"nearest_atoms_Å": {"O": [1.87, 1.87, 2.48, 3.08], "Y": [2.94, 3.07]}, "guest_off_its_site_Å": 1.16, "largest_move_of_a_host_atom_Å": 0.33, "the_cell's_moment_μB": 0, "highest_filled_orbital": {"eV": 1.73, "percent_on_the_guest": 73}, "lowest_empty_orbital": {"eV": 5.08, "percent_on_the_guest": 5}}}}, "HSE06": {"moments_and_shares": "Hirshfeld's and Voronoi's, in our DFT code", "nearest_atoms_of_the_replaced_atom_Å": {"O": [2.28, 2.28, 2.28, 2.28, 2.28, 2.28]}, "by_charge": {"+2": {"nearest_atoms_Å": {"O": [1.94, 1.95, 2.03, 2.06, 2.13, 2.17]}, "guest_off_its_site_Å": 0.33, "largest_move_of_a_host_atom_Å": 0.86, "the_cell's_moment_μB": 2, "moment_on_the_guest_μB": 1.0, "highest_filled_orbital": {"eV": 0.03, "percent_on_the_guest": 2}, "lowest_empty_orbital": {"eV": 2.44, "percent_on_the_guest": 48}}, "0": {"nearest_atoms_Å": {"O": [2.13, 2.13, 2.13, 2.14, 2.14, 2.15]}, "guest_off_its_site_Å": 0.0, "largest_move_of_a_host_atom_Å": 0.16, "the_cell's_moment_μB": 2, "moment_on_the_guest_μB": 0.98, "highest_filled_orbital": {"eV": 0.18, "percent_on_the_guest": 2}, "lowest_empty_orbital": {"eV": 2.67, "percent_on_the_guest": 49}}, "-1": {"nearest_atoms_Å": {"O": [2.12, 2.14, 2.18, 2.18, 2.47, 2.48]}, "guest_off_its_site_Å": 0.0, "largest_move_of_a_host_atom_Å": 0.2, "the_cell's_moment_μB": 1, "moment_on_the_guest_μB": 0.76, "highest_filled_orbital": {"eV": 0.56, "percent_on_the_guest": 24}, "lowest_empty_orbital": {"eV": 4.16, "percent_on_the_guest": 73}}, "-2": {"nearest_atoms_Å": {"O": [1.88, 1.89, 2.54, 3.05], "Y": [2.97, 3.1]}, "guest_off_its_site_Å": 1.12, "largest_move_of_a_host_atom_Å": 0.35, "the_cell's_moment_μB": 0, "highest_filled_orbital": {"eV": 1.59, "percent_on_the_guest": 65}, "lowest_empty_orbital": {"eV": 6.08, "percent_on_the_guest": 4}}}}, "DD-RSH-CAM": {"moments_and_shares": "Hirshfeld's and Voronoi's, in our DFT code", "nearest_atoms_of_the_replaced_atom_Å": {"O": [2.28, 2.28, 2.28, 2.28, 2.28, 2.28]}, "by_charge": {"+2": {"nearest_atoms_Å": {"O": [1.99, 2.01, 2.04, 2.1, 2.54, 2.56]}, "guest_off_its_site_Å": 0.19, "largest_move_of_a_host_atom_Å": 0.39, "the_cell's_moment_μB": 0, "moment_on_the_guest_μB": -0.89, "highest_filled_orbital": {"eV": -0.06, "percent_on_the_guest": 2}, "lowest_empty_orbital": {"eV": 4.03, "percent_on_the_guest": 3}}, "+1": {"nearest_atoms_Å": {"O": [1.94, 1.97, 2.03, 2.11, 2.48, 2.55]}, "guest_off_its_site_Å": 0.4, "largest_move_of_a_host_atom_Å": 0.92, "the_cell's_moment_μB": 1, "moment_on_the_guest_μB": 0.88, "highest_filled_orbital": {"eV": 0.17, "percent_on_the_guest": 6}, "lowest_empty_orbital": {"eV": 6.81, "percent_on_the_guest": 1}}, "-1": {"nearest_atoms_Å": {"O": [2.13, 2.15, 2.2, 2.2, 2.46, 2.46]}, "guest_off_its_site_Å": 0.0, "largest_move_of_a_host_atom_Å": 0.18, "the_cell's_moment_μB": 1, "moment_on_the_guest_μB": 0.9, "highest_filled_orbital": {"eV": 0.29, "percent_on_the_guest": 6}, "lowest_empty_orbital": {"eV": 7.39, "percent_on_the_guest": 3}}, "-2": {"nearest_atoms_Å": {"O": [1.91, 1.92, 2.55, 3.03], "Y": [3.0, 3.13]}, "guest_off_its_site_Å": 1.06, "largest_move_of_a_host_atom_Å": 0.37, "the_cell's_moment_μB": 0, "highest_filled_orbital": {"eV": 1.52, "percent_on_the_guest": 61}, "lowest_empty_orbital": {"eV": 7.56, "percent_on_the_guest": 4}}}}}, "structure": {"host": {"relaxed_in": "r²SCAN", "relaxed_by": "our DFT code", "cell": {"a": 10.609}, "sites": [["Y", "8a", 0, 0, 0], ["Y", "24d", 0.2826, 0, 0.25], ["O", "48e", 0.0983, 0.1408, 0.6299]], "starting_structure": "a measured one from the Crystallography Open Database"}, "defect_in_r²SCAN": {"supercell_vectors_Å": [[0.0, 0.0, -10.609], [0.0, 10.609, 0.0], [10.609, 0.0, 0.0]], "the_16_nearest_atoms_from_the_guest_by_charge_Å": {"+2": [["O", -1.31, -1.27, 0.85], ["O", -1.27, 0.85, -1.31], ["O", 1.27, -0.84, 1.31], ["O", 1.31, 1.27, -0.84], ["O", 0.85, -1.31, -1.27], ["O", -0.85, 1.31, 1.27], ["Y", 2.26, 0.03, -2.63], ["Y", 0.03, -2.63, 2.26], ["Y", 2.63, -2.26, -0.03], ["Y", -0.03, 2.63, -2.26], ["Y", -2.26, -0.03, 2.63], ["Y", -2.63, 2.26, 0.03], ["Y", -2.65, -2.99, -0.05], ["Y", -0.06, -2.65, -2.99], ["Y", 0.06, 2.65, 2.99], ["Y", 2.99, 0.06, 2.65]], "+1": [["O", -1.29, -1.27, 0.84], ["O", 1.29, 1.27, -0.84], ["O", 0.85, -1.31, -1.24], ["O", -0.85, 1.31, 1.24], ["O", 1.38, -0.98, 1.47], ["O", -1.39, 0.99, -1.48], ["Y", 2.24, 0.03, -2.6], ["Y", -2.24, -0.03, 2.6], ["Y", 2.63, -2.26, 0.01], ["Y", -2.63, 2.26, -0.01], ["Y", 0.05, -2.63, 2.27], ["Y", -0.05, 2.63, -2.27], ["Y", 0.05, 2.64, 2.98], ["Y", 2.64, 2.98, 0.05], ["Y", -0.05, -2.64, -2.98], ["Y", -2.64, -2.98, -0.05]], "0": [["O", 0.93, -1.4, -1.32], ["O", -1.33, 0.94, -1.4], ["O", 1.32, -0.92, 1.41], ["O", -1.41, -1.32, 0.94], ["O", 1.4, 1.33, -0.92], ["O", -0.94, 1.42, 1.34], ["Y", 2.25, 0.02, -2.6], ["Y", 2.6, -2.24, -0.01], ["Y", 0.02, -2.6, 2.25], ["Y", -0.02, 2.61, -2.24], ["Y", -2.25, -0.01, 2.61], ["Y", -2.6, 2.26, 0.03], ["Y", -0.03, -2.63, -2.97], ["Y", -2.98, -0.02, -2.62], ["Y", -2.63, -2.97, -0.02], ["Y", 2.98, 0.03, 2.64]], "-1": [["O", 0.92, -1.36, -1.31], ["O", -0.92, 1.38, 1.33], ["O", -1.31, 0.97, -1.44], ["O", 1.31, -0.96, 1.45], ["O", -1.6, -1.46, 1.12], ["O", 1.6, 1.48, -1.11], ["Y", 2.57, -2.22, 0.0], ["Y", -2.57, 2.24, 0.02], ["Y", -0.02, -2.6, 2.27], ["Y", 0.02, 2.62, -2.25], ["Y", 2.27, 0.05, -2.61], ["Y", -2.27, -0.03, 2.62], ["Y", -0.02, -2.6, -2.96], ["Y", -2.96, 0.0, -2.62], ["Y", 2.96, 0.02, 2.63], ["Y", 0.02, 2.62, 2.97]], "-2": [["O", 0.43, 1.25, -1.32], ["O", 0.26, -1.27, 1.35], ["O", 0.08, -1.82, -1.69], ["Y", 1.52, -2.51, -0.22], ["Y", 1.87, -0.16, 2.43], ["O", 2.7, 1.22, 0.83], ["O", -2.36, 1.51, 1.28], ["Y", 1.16, -0.22, -2.86], ["Y", 1.51, 2.83, -0.2], ["O", -2.66, 1.07, -1.92], ["O", -2.84, -1.69, 1.03], ["O", 2.83, -1.22, -1.73], ["Y", -1.2, -2.78, 2.06], ["Y", -1.15, 2.45, -2.51], ["O", 0.26, 0.87, 3.6], ["O", 3.14, -1.67, 1.17]]}}}, "notes": {"on all the methods": ["Charges from +2 to −4 were calculated, in a supercell of 80 atoms whose images lie 10.6 Å apart. There, at one mean-value k-point, away from Γ, VASP relaxed 163 defect structures with PBEsol, and then, with r²SCAN, the best at each charge that the defect held. A relaxation stops, often at its first step in the second functional, once it is predicted to gain under 4 meV more in the first or 8 meV in the second (16 after its first step), and that gain is counted. One that runs out of steps may have up to 50 meV left. The size correction (after Kumagai and Oba) uses a static permittivity of 12.8. Of the structures in PBEsol, 52 began from random distortions on the reported site, at charges of +2, +1, 0, −1, −2, −3 and −4. Where PBEsol left other forms near the best there, the lowest few were relaxed in r²SCAN too. Next, ten in PBEsol began from the best structure of a nearby charge. Last, at +1, six in PBEsol began with two of the host's O atoms joined. That stage found no clearly lower state that is counted. Since the first supercell's size can decide between close structures, two more of them, at charges of −1 and −2, were relaxed in r²SCAN in a larger one too. No clearly lower state came of that. After all that, two more structures on the reported site were supplied, since other runs of ours suggested a lower state or a further stable charge. At +2 there was one from a separate search of ours for the same defect, in r²SCAN and HSE06, whose moves of the atoms were copied from a wider supercell. At +1 there was one that we had relaxed from the structure that was supplied at the next charge. Each was relaxed in r²SCAN in the first supercell and, if it was sound there, in the larger one, which decides. At +2 and +1 it gave no clearly lower state that is counted in r²SCAN. Each of two sites of Y had its own search through the charges. The numbers here are for the site Y1, on which the defect costs least in r²SCAN, to within 0.05 eV, at a charge of 0.", "The levels on the other site are only for information, and are from r²SCAN's energies in the first supercell, counted from HSE06's valence-band top. On Y2 it costs 0.16 eV less in mid-gap, and has (+3/0) at 1.03 eV; (0/−1) at 1.75 eV; (−1/−2) at 3.38 eV.", "Only the nearest neighbours are listed, so longer bonds may be left out.", "An element's sites are numbered in the order in which the structure lists them.", "Every value leaves out spin–orbit coupling, which in r²SCAN hardly changes the host's gap.", "The host was relaxed with its symmetry kept. On a coarser k-mesh that both codes took, VASP's gap with the supercell's PAW files differs from our DFT code's in HSE06 by −0.007 eV (−0.1%), and in DD-RSH-CAM by −0.018 eV (−0.3%).", "DD-RSH-CAM's share of exact exchange comes from the electronic permittivity in r²SCAN, and wasn't made self-consistent. Fitted to the screening in the random-phase approximation on r²SCAN's bands, its inverse range is 1.37 Å⁻¹.", "The search can still miss a lower structure. In 91 settled defects of a random sample, twelve further random starting structures at each charge that they held lowered the least energy at some Fermi level by over 0.1 eV in 11, in r²SCAN's first supercell. The median of those falls was 0.4 eV (17% of the gap), and the largest 1.9 eV. Counting unstable charges too, 27 of 424 states fell by over 0.1 eV. This record's values include no such further random structures.", "To scale any error here, 0.1 eV is 1.8% of this crystal's gap in HSE06. The tests and other runs of ours that the methods' notes cite mostly used earlier builds of the programs."], "on r²SCAN": ["Aligned by the mean electrostatic potential, HSE06's valence-band top lies 0.74 eV below r²SCAN's, and its conduction-band bottom 0.24 eV above r²SCAN's, whose gap is 4.67 eV with the supercell's settings. Unless it is said below, a deep level stays put while those edges move, so its depth changes by that edge's shift.", "With r²SCAN, VASP also relaxed the states that are stable or nearly so in a larger supercell, of 160 atoms whose images lie 15.0 Å apart, and corrected them likewise. That changed their energies by +0.02 eV at +2, +0.01 eV at +1, +0.01 eV at 0, +0.01 eV at −1, −0.02 eV at −2 and +0.31 eV at −3. The results include those changes, while the structures and the relaxation that follows a capture are the first cell's. Any other charge takes the change of the nearest one that was repeated. Counting from the valence-band top, the first cell alone gave (+2/+1) at 0.56 eV; (+1/0) at 0.92 eV; (0/−1) at 2.17 eV; (−1/−2) at 3.36 eV.", "At a charge of −2, it has 2 O at 1.87 Å, where Y had 6 O at 2.28 Å (of which 4 O are now 2.48 to 3.47 Å away), and lies 1.2 Å off the site. At a charge of −1, with one unpaired electron and 68% of the atoms' spin on one Cu, it has 6 O at 2.10 to 2.45 Å, where Y had 6 O at 2.28 Å. At a charge of 0, with two unpaired electrons and 47% of the atoms' spin on one Cu, it has 6 O at 2.14 to 2.16 Å, where Y had 6 O at 2.28 Å. At a charge of +1, with one unpaired electron and 84% of the atoms' spin on one Cu and two O, it has 6 O at 1.99 to 2.25 Å, where Y had 6 O at 2.28 Å. At a charge of +2, it has 6 O at 2.01 Å, where Y had 6 O at 2.28 Å.", "At a charge of −4 it or the atoms near it can rearrange, but the best such structure that was found misses being stable by 0.80 eV where it comes nearest: it has 3 O at 2.47 Å and 3 Y at 2.81 Å, where Y had 6 O at 2.28 Å (of which 3 O are now 3.44 Å away), and lies 1.4 Å off the site.", "At a charge of −2 the defect can capture a hole from the valence-band top, which frees 3.33 eV. The atoms then move, by 10.1 amu^½ Å in mass-weighted distance, and give 1.57 eV to phonons, so the emission peaks at 1.76 eV. Of that relaxation, 0.35 eV is the correction for the cell's size, mostly for the ions' polarisation beyond it. The motion and its forces are only those within the cell. The two states' parabolas cross 0.49 eV up, which is the classical barrier to capture without light. Any error in HSE06's gap passes into these energies. With the atoms held, the captured hole's level lies near its band as the supercell's own run has that, which needn't be at the edge from which these energies count. So it may be mixed with that band's states, which would weaken the forces, and the phonons' energy, the Huang–Rhys factor and any emission's width aren't settled. This isn't the light of a transition within Cu's own d or f shells, which wasn't calculated. The hole is taken from its band's edge, though by this method it first traps itself in this crystal, by 0.51 eV, which would lower the zero-phonon line by as much. In our tests of an earlier version of this method in GaN, emission peaks were 0.15 to 0.9 eV too low, or 4 to 26% of its gap.", "Where Cu has a partly filled d or f shell, its levels are less sure, since r²SCAN misplaces such a shell.", "O₂ is taken as no richer than at 1000 K and 1 bar, and all else is at 0 K. With the Fermi level less than 1.82 eV below the conduction-band bottom its energy is below zero, so it would form until it had pushed the Fermi level back.", "The size correction reaches 2.4 eV in the first supercell, so the energy at a charge of −4 is less sure. The level (+2/+1) lies inside r²SCAN's own valence band, and would leave the gap if it moved with that edge to HSE06's. By this method, the last hole at a charge of +2 is bound hardly more deeply, if at all, than one that traps itself in the perfect crystal, which gains 0.51 eV with its self-interaction avoided. So it may belong or pass to the host, and that charge may not be stable. HSE06 often makes so wide a gap too narrow, by a few tenths of an eV or, in the widest, by over 2 eV, so levels may lie further from one edge or both than is given, and one just inside the true gap may be missed. The edges' error also passes into the formation energies of charged states, and of those with a shallow or localised carrier.", "The chemical potentials rest on energies at 0 K in r²SCAN, by our DFT code, of the elements, the host and any competing phases, each relaxed within its symmetry and searched for lower magnetic states in small cells. Those phases were picked from lists of known and predicted crystals by earlier calculations and learned potentials' estimates, so one may have been missed. Unmeasured cells that seem to be only the host with a little of the guest weren't counted.", "The potentials depend on a compound of which our lists have no measured structure. If it isn't really so stable, the defect would usually cost less."], "on HSE06": ["Our DFT code then relaxed the perfect cell and eleven of the defect's structures in HSE06, on the same lattice. The perfect cell's atoms hardly moved. The valence-band top and the gap of 5.65 eV are HSE06's by our DFT code for the crystal's own cell, whose atoms were relaxed likewise, but on a k-mesh and with its symmetry kept. That hardly changed the gap.", "At each structure's end our DFT code searched for a lower electronic state, with the net spin free. The atoms were held in that search, so it can miss a state that is lower only once they have moved. For the states that count it found none more than 0.03 eV lower.", "At a charge of +2 the defect was also relaxed from the structure and spin that it has in DD-RSH-CAM, which gave no clearly lower state that it holds tightly. At a charge of +1 the defect was also relaxed from the structure and spin that it has in DD-RSH-CAM, which gave a lower state than it had until then. Last, this hybrid relaxed the defect straight from each supplied structure. At +2 and +1 that gave the state that counts, whose gain on relaxing is from there.", "With r²SCAN, VASP also relaxed the states that are stable or nearly so in a larger supercell, of 160 atoms whose images lie 15.0 Å apart, and corrected them likewise. That changed their energies by +0.02 eV at +2, +0.01 eV at +1, +0.01 eV at 0, +0.01 eV at −1, −0.02 eV at −2 and +0.31 eV at −3. HSE06 wasn't run in that cell, and its energies at those charges are given the same changes. Any other charge takes the change of the nearest one that was repeated. But the hybrid's state takes +0.03 eV at +2 and +0.03 eV at +1 instead, which is r²SCAN's change for another of its structures or spins.", "As the Fermi level rises through the gap, the defect's charge goes from +2 to 0, then −1, then −2. (+2/0) lies 0.72 eV above the valence-band top and 4.93 eV below the conduction-band bottom. It takes more than one electron at once (negative U), and there the charge +1 lies 0.15 eV higher. (0/−1) lies 1.56 eV above the valence-band top and 4.10 eV below the conduction-band bottom. (−1/−2) lies 3.35 eV above the valence-band top and 2.31 eV below the conduction-band bottom.", "Counting from the valence-band top, the study from r²SCAN's energies, in the same gap, has (+2/+1) at 0.55 eV; (+1/0) at 0.92 eV; (0/−1) at 2.17 eV; (−1/−2) at 3.33 eV.", "At a charge of −2, it has 2 O at 1.89 Å, where Y had 6 O at 2.28 Å (of which 4 O are now 2.54 to 3.45 Å away), and lies 1.1 Å off the site. At a charge of −1, with one unpaired electron and 75% of the atoms' spin on one Cu, it has 6 O at 2.12 to 2.48 Å, where Y had 6 O at 2.28 Å. At a charge of 0, with two unpaired electrons and 49% of the atoms' spin on one Cu, it has 6 O at 2.14 Å, where Y had 6 O at 2.28 Å. At a charge of +2, with two unpaired electrons and 50% of the atoms' spin on one Cu, it has 6 O at 1.94 to 2.17 Å, where Y had 6 O at 2.28 Å, and lies 0.3 Å off the site, and one O atom has moved 0.9 Å towards the defect's site, and two O have formed a bond of 1.49 Å.", "The defect's own relaxation in HSE06 gained 0.01 eV at +2, 0.03 eV at +1, 0.01 eV at 0, 0.02 eV at −1, 0.03 eV at −2, 0.03 eV at −3 and 0.02 eV at −4.", "At a charge of −2 the defect can capture a hole from the valence-band top, which frees 3.35 eV. The atoms then move, by 9.8 amu^½ Å in mass-weighted distance, and give 1.74 eV to phonons, so the emission peaks at 1.61 eV. Of that relaxation, 0.36 eV is the correction for the cell's size, mostly for the ions' polarisation beyond it. The motion and its forces are only those within the cell. By the forces that set off that motion, the phonons' mean energy is 39 meV. That makes the band 0.61 eV wide at half its height in the cold, and 0.77 eV at 300 K. The two states' parabolas cross 0.37 eV up, which is the classical barrier to capture without light. Any error in HSE06's gap passes into these energies. Stiff modes rule the phonons' mean energy, and far softer ones the atoms' motion, so that Huang–Rhys factor can't be trusted. This isn't the light of a transition within Cu's own d or f shells, which wasn't calculated. This hybrid's light, as it's calculated here, wasn't checked against measurement.", "Where Cu has a partly filled d or f shell, its levels are less sure, since its starting structures and spins come mostly from semilocal functionals, and a hybrid too can misplace such a shell.", "HSE06 often makes so wide a gap too narrow, by a few tenths of an eV or, in the widest, by over 2 eV, so levels may lie further from one edge or both than is given, and one just inside the true gap may be missed.", "The search didn't go past a charge of +2, at which two O are bonded to each other. Such a state can often take a further hole, so a higher charge may be stable.", "At a charge of +2, some of the holes are in a bond between the host's own O atoms. In HSE06 the lowest such bond that we found in the perfect crystal, calculated likewise, has its own level (+2/0) 0.46 eV above the valence-band top. To move two of the defect's holes into one far away would cost 0.52 eV at +2."], "on DD-RSH-CAM": ["Our DFT code then relaxed the perfect cell and eleven of the defect's structures in DD-RSH-CAM, on the same lattice. The perfect cell's atoms moved by up to 0.01 Å, which gained 0.03 eV, and the defect's structures were given the same moves beforehand. The valence-band top and the gap of 7.08 eV are DD-RSH-CAM's by our DFT code for the crystal's own cell, whose atoms were relaxed likewise, but on a k-mesh and with its symmetry kept. That hardly changed the gap. DD-RSH-CAM's share of exact exchange falls from 100% at short range to 27% at long range, which is the inverse of the crystal's electronic permittivity, and is half way between at 0.3 Å.", "At each structure's end our DFT code searched for a lower electronic state, with the net spin free. The atoms were held in that search, so it can miss a state that is lower only once they have moved. For the states that count it found none more than 0.03 eV lower.", "At a charge of +2 the defect was also relaxed from the structure and spin that it has in HSE06, which gave the state that counts, whose gain on relaxing is from there. At a charge of +1 the defect was also relaxed from the structure and spin that it has in HSE06, which gave no clearly lower state that it holds tightly. Last, this hybrid relaxed the defect straight from each supplied structure. At +1 that gave the state that counts, whose gain on relaxing is from there. At +2 that gave no clearly lower state that is counted.", "With r²SCAN, VASP also relaxed the states that are stable or nearly so in a larger supercell, of 160 atoms whose images lie 15.0 Å apart, and corrected them likewise. That changed their energies by +0.02 eV at +2, +0.01 eV at +1, +0.01 eV at 0, +0.01 eV at −1, −0.02 eV at −2 and +0.31 eV at −3. DD-RSH-CAM wasn't run in that cell, and its energies at those charges are given the same changes. Any other charge takes the change of the nearest one that was repeated. But the hybrid's state takes +0.03 eV at +1 instead, which is r²SCAN's change for another of its structures or spins.", "As the Fermi level rises through the gap, the defect's charge goes from +2 to +1, then −1, then −2. (+2/+1) lies 1.30 eV above the valence-band top and 5.78 eV below the conduction-band bottom. (+1/−1) lies 2.15 eV above the valence-band top and 4.93 eV below the conduction-band bottom. It takes more than one electron at once (negative U), and there the charge 0 lies 0.28 eV higher. (−1/−2) lies 5.50 eV above the valence-band top and 1.58 eV below the conduction-band bottom.", "Counting from the valence-band top, the study from r²SCAN's energies, in HSE06's gap of 5.7 eV, has (+2/+1) at 0.55 eV; (+1/0) at 0.92 eV; (0/−1) at 2.17 eV; (−1/−2) at 3.33 eV. That puts (+2/+1) 5.11 eV, (+1/0) 4.74 eV, (0/−1) 3.48 eV and (−1/−2) 2.32 eV below HSE06's conduction-band bottom.", "At a charge of −2, it has 2 O at 1.91 Å, where Y had 6 O at 2.28 Å (of which 4 O are now 2.55 to 3.41 Å away), and lies 1.1 Å off the site. At a charge of −1, with one unpaired electron and 89% of the atoms' spin on one Cu, it has 6 O at 2.13 to 2.46 Å, where Y had 6 O at 2.28 Å. At a charge of +1, with one unpaired electron and 87% of the atoms' spin on one Cu, it has 5 O at 1.94 to 2.48 Å, where Y had 6 O at 2.28 Å (of which 1 O is now 2.55 Å away), and lies 0.4 Å off the site, and one O atom has moved 0.9 Å towards the defect's site, and two O have formed a bond of 1.49 Å. At a charge of +2, it has 4 O at 1.99 to 2.10 Å, where Y had 6 O at 2.28 Å (of which 2 O are now 2.55 Å away).", "At a charge of −4 it can rearrange, but the best such structure that was found misses being stable by 0.25 eV where it comes nearest: it has 3 O at 2.48 Å and 3 Y at 2.89 Å, where Y had 6 O at 2.28 Å (of which 3 O are now 3.38 Å away), and lies 1.3 Å off the site.", "The defect's own relaxation in DD-RSH-CAM gained 0.70 eV at +2, 0.06 eV at +1, 0.09 eV at 0, 0.02 eV at −1, 0.09 eV at −2, 0.09 eV at −3 and 0.07 eV at −4.", "The following capture's numbers are only for information, and aren't settled, since one of its two states isn't counted as stable. At a charge of +1 the defect can capture an electron from the conduction-band bottom, which frees 4.65 eV. The atoms then move, by 7.2 amu^½ Å in mass-weighted distance, and give 3.97 eV to phonons, so the emission peaks at 0.68 eV. Of that relaxation, 0.31 eV is the correction for the cell's size, mostly for the ions' polarisation beyond it. The motion and its forces are only those within the cell. By the forces that set off that motion, the phonons' mean energy is 39 meV, and so the Huang–Rhys factor is 101. That makes the band 0.93 eV wide at half its height in the cold, and 1.16 eV at 300 K. The two states' parabolas cross 0.03 eV up, which is the classical barrier to capture without light. Any error in DD-RSH-CAM's gap passes into these energies. This capture is at the level (+1/0), 2.43 eV above the valence-band top and 4.65 eV below the conduction-band bottom. That isn't among the levels above, since the state at a charge of 0 misses being stable by 0.28 eV where it comes nearest. In that state, with two unpaired electrons and 66% of the atoms' spin on one Cu, it has 6 O at 2.09 Å, where Y had 6 O at 2.28 Å.", "Where Cu has a partly filled d or f shell, its levels are less sure, since its starting structures and spins come mostly from semilocal functionals, and a hybrid too can misplace such a shell.", "In the study in r²SCAN, the last hole at a charge of +2 is bound hardly more deeply, if at all, than one that traps itself in the perfect crystal, which gains 0.51 eV with its self-interaction avoided. So it may belong or pass to the host, and that charge may not be stable. In our tests on oxides of Zn, Cd or main-group metals, DD-RSH-CAM's gap was usually wider than the measured one, in nine of them by 0.7 eV on average. So this gap may be too wide, and levels may lie nearer one edge or both than is given.", "The search can miss holes that are trapped on separate anions, and the hybrid was given a further start for them only where its notes say so, on one choice of atoms. So a state with several holes may lie lower than any here, by some tenths of an eV or more, which would move or add levels on the valence band's side."]}, "run_times": ["HSE06 single point, with a search for lower states, in our DFT code, 2 runs (80 atoms): 388 to 1,328 s each on 8 vCPUs (AMD EPYC, Intel Xeon).", "HSE06 relaxation, with a search for lower states, in our DFT code, 11 runs (80 atoms): 232 to 7,072 s each on 8 vCPUs (AMD EPYC, Intel Xeon).", "HSE06 band edges of the host in our DFT code (40 atoms): 54 s on 16 vCPUs (AMD EPYC).", "HSE06 relaxation of the host's own cell in our DFT code (40 atoms): 318 s on 8 vCPUs (Intel Xeon).", "HSE06 band edges of the host in our DFT code (40 atoms): 151 s on 8 vCPUs (Intel Xeon).", "DD-RSH-CAM single point, with a search for lower states, in our DFT code (80 atoms): 528 s on 8 vCPUs (AMD EPYC).", "DD-RSH-CAM relaxation, with a search for lower states, in our DFT code, 10 runs (80 atoms): 414 to 22,957 s each on 8 vCPUs (AMD EPYC, Intel Xeon).", "DD-RSH-CAM band edges of the host in our DFT code (40 atoms): 93 s on 16 vCPUs (AMD EPYC).", "DD-RSH-CAM relaxation of the host's own cell in our DFT code (40 atoms): 278 s on 8 vCPUs (AMD EPYC).", "DD-RSH-CAM band edges of the host in our DFT code (40 atoms): 675 s on 8 vCPUs (Intel Xeon).", "HSE06 relaxation, with a search for lower states, in our DFT code, 2 runs (80 atoms): 25 to 26 s each on one H100.", "DD-RSH-CAM relaxation, with a search for lower states, in our DFT code, 2 runs (80 atoms): 49 to 61 s each on one H100.", "DD-RSH-CAM single point, with a search for lower states, in our DFT code (80 atoms): 37 s on one H100.", "HSE06 single point of a reference in our DFT code, 2 runs (1 to 2 atoms): 32 to 38 s each on 8 vCPUs (AMD EPYC).", "r²SCAN single point, with a search for lower states, in our DFT code, 6 runs (80 atoms): 51 to 764 s each on 8 vCPUs (AMD EPYC, Intel Xeon).", "r²SCAN single point of a reference in our DFT code, 2 runs (1 to 2 atoms): 4 to 11 s each on 8 vCPUs (AMD EPYC, Intel Xeon).", "G₀W₀ of the host in our DFT code (40 atoms): 73 s on 16 vCPUs (Intel Xeon).", "G₀W₀ of a doped supercell in our DFT code, 2 runs (80 atoms): 148 to 158 s each on 16 vCPUs (Intel Xeon)."]}